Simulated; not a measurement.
{"formula": "ZnMn4O8", "space_group": "R-3m", "property": "band gap", "method": {"name": "HSE06, without phonons or spin–orbit coupling", "program": "dft", "known_error": "In our tests on 44 magnetic insulators of 3d metals, HSE06 missed the measured gap, mostly an edge of absorption, by 0.7 eV on average, and was usually too wide."}, "notes": ["Whether the gap is direct is judged in the zone of the magnetic cell, which is twice as large as the crystal's primitive cell and folds its bands.", "HSE06 can hold up moments and open a false gap in a compound that is really a metal, as many with one d electron or a mixed valence are.", "The remaining notes are on the crystal's structure and ground state.", "r²SCAN+U can choose the wrong magnetic order, or give one to a crystal that really has none."], "caution": "The crystal's structure or ground state is in some doubt; see the notes after the results.", "values": {"band_gap_eV": 1.29, "gap_type": "indirect, but nearly direct", "least_direct_gap_eV": 1.3, "sizes_of_the_largest_moments_within_atomic_spheres_μB": {"Mn": 4.17}}, "structure": {"cell": {"a": 5.863, "c": 14.855}, "sites": [["Zn", "3a", 0, 0, 0], ["Mn", "3b", 0, 0, 0.5], ["Mn", "9d", 0.5, 0, 0.5], ["O", "6c", 0, 0, 0.2316], ["O", "18h", 0.1503, 0.8497, 0.098]], "relaxed_in": "r²SCAN+U (U = 1.7 eV on Mn)", "starting_structure": "a calculated one from the Alexandria database"}, "ground_state": {"method": "r²SCAN+U", "program": "dft", "energy_above_hull_meV_per_atom": 102, "band_gap_eV": 0.29, "magnetic_order": "antiferromagnetic", "kind_of_order_is_decided_in_this_method": false}, "notes_on_the_results": {"notes": ["The remaining notes are on the crystal's structure and ground state.", "Learned potentials relaxed some other structures of this formula and put them higher, and DFT didn't calculate them, so one may still be lower.", "The magnetic order is undecided, since the lowest states are too close to rank with confidence.", "The gap depends on the order: in r²SCAN+U and on the same k-points, another state, with a net moment of 4.0 μB per formula unit, has no gap."]}, "run_times": {"this_property": ["HSE06 single point with band energies, 3 runs (26 atoms, 36 k-points, spin-polarised): from 52 s (bands at 4 k-points) to 87 s (bands at 11 k-points) on 16 vCPUs (AMD EPYC), summing to 3.6 min."]}}